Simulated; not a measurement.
{"formula": "C11H15FN2O5", "space_group": "C2", "property": "band gap", "method": {"name": "HSE06, without phonons or spin–orbit coupling, but for the values that name the coupling", "program": "dft", "known_error": "In our tests on crystals of molecules or rare-gas atoms, HSE06's gap was 2 to 4.6 eV narrower than our G₀W₀'s and 3.8 narrower than one measured band gap, though 0.3 above one edge of absorption."}, "notes": ["HSE06's band edges were sought on its k-mesh, at points where the ground state's bands lie at or near their edges, and where its own levels pointed to a narrower gap. So a place that symmetry doesn't fix is usually taken from those bands, and is only rough.", "Coordinates of k are in the reciprocal axes of the conventional cell."], "values": {"band_gap_eV": 4.32, "gap_type": "indirect, but nearly direct", "valence_top_at": "zone-boundary point k = (0, 0, 0.5)", "conduction_bottom_at": "Γ", "least_direct_gap_eV": 4.34, "least_direct_gap_at": "near k = (0.26, 0, −0.44)", "band_gap_with_spin_orbit_eV": 4.32}, "structure": {"cell": {"a": 20.695, "b": 5.5, "c": 13.211, "beta": 126.91}, "sites": [["C", "4c", 0.0446, 0, 0.3335], ["C", "4c", 0.0657, 0.1194, 0.2606], ["C", "4c", 0.0932, 0.5258, 0.664], ["C", "4c", 0.0993, 0.7459, 0.9927], ["C", "4c", 0.1247, 0.0341, 0.2557], ["C", "4c", 0.1396, 0.3424, 0.6454], ["C", "4c", 0.1521, 0.703, 0.3953], ["C", "4c", 0.1864, 0.6904, 0.1014], ["C", "4c", 0.2276, 0.7242, 0.3083], ["C", "4c", 0.2262, 0.5255, 0.0617], ["C", "4c", 0.2276, 0.4131, 0.7126], ["H", "4c", 0.0317, 0.4602, 0.6187], ["H", "4c", 0.058, 0.864, 0.6139], ["H", "4c", 0.0651, 0.5782, 0.9526], ["H", "4c", 0.0714, 0.8578, 0.025], ["H", "4c", 0.0884, 0.7382, 0.4694], ["H", "4c", 0.0974, 0.8448, 0.9193], ["H", "4c", 0.1111, 0.3253, 0.5441], ["H", "4c", 0.1219, 0.5508, 0.7651], ["H", "4c", 0.1414, 0.1271, 0.2021], ["H", "4c", 0.1365, 0.1648, 0.6786], ["H", "4c", 0.1947, 0.3512, 0.0318], ["H", "4c", 0.2107, 0.9931, 0.8592], ["H", "4c", 0.223, 0.6039, -0.0168], ["H", "4c", 0.2311, 0.5953, 0.6836], ["H", "4c", 0.2329, 0.1183, 0.6059], ["O", "4c", 0.0105, 0.0612, 0.6609], ["O", "4c", 0.0923, 0.7504, 0.6087], ["O", "4c", 0.1918, 0.5689, 0.2034], ["O", "4c", 0.1884, 0.5183, 0.4531], ["O", "4c", 0.2275, 0.9165, 0.1526], ["N", "4c", 0.0936, 0.8041, 0.4012], ["N", "4c", 0.1661, 0.8273, 0.3187], ["F", "4c", 0.0255, 0.3228, 0.199]], "relaxed_in": "r²SCAN+rVV10", "starting_structure": "a measured one from the Crystallography Open Database"}, "ground_state": {"method": "r²SCAN+rVV10", "program": "dft", "energy_above_hull_meV_per_atom": 236, "band_gap_eV": 3.39, "magnetic_order": "none"}, "notes_on_the_results": {"notes": ["At their nearest, the two edges' k-points lie 0.30 Å⁻¹ apart.", "Spin–orbit coupling doesn't change the gap in r²SCAN on this structure, and so is taken not to change HSE06's.", "The remaining notes are on the crystal's structure and ground state.", "Its volume ends 6% smaller than in the measured structure from which it began. The calculation leaves out thermal and zero-point expansion."]}, "run_times": {"this_property": ["HSE06 single point with band energies (68 atoms, 16 k-points, bands at 4 k-points): 60 s on 32 vCPUs (Intel Xeon).", "r²SCAN single point, 2 runs (68 atoms): 18 s (24 k-points) and 53 s (81 k-points) on 16 vCPUs (Intel Xeon).", "r²SCAN single point with band energies, 2 runs (68 atoms, 24 k-points): 17 s (bands at 35 k-points) and 39 s (bands at 26 k-points) on 16 vCPUs.", "r²SCAN+SOC single point with band energies (68 atoms, 24 k-points, with a search for the band edges over many further k-points): 89 s on 16 vCPUs (AMD EPYC).", "Together these used 90 vCPU-minutes.", "Of these, the runs added for a study of the band edges with spin–orbit coupling (methods run: r²SCAN, r²SCAN+SOC) used 58 vCPU-minutes.", "A calculation may also rest on runs that weren't added for it."]}}